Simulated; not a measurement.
{"formula": "Tl2InUI6", "space_group": "R3", "property": "refractive index and optical absorption", "method": {"name": "r²SCAN+U by independent particles, moved to HSE06's gap, without excitons, local fields, phonons or spin–orbit coupling", "program": "dft", "known_error": "We have no test on magnets, and in our tests on 54 other crystals with direct gaps over 1.2 eV, it missed the refractive index measured below the gap by 3% on average."}, "notes": ["Spin–orbit coupling, which is left out, splits a partly filled f shell, and may change the gap and this spectrum markedly.", "The onsets share the error of HSE06's gap. We have no test on such magnets, and in our tests on four magnetic dioxides of actinides HSE06 missed the measured gap by 0.3 eV on average.", "Coordinates of k are in the reciprocal axes of the conventional cell.", "The remaining notes are on the crystal's structure and ground state.", "The ground state's moments on uranium are the spins alone, without the orbital moments that spin–orbit coupling brings. The real moments on uranium, and their order, may be quite different, or they may vanish.", "In our tests on UO₂, CeO₂ and CeF₃, the gap in r²SCAN+U was about 1 to 3 eV too narrow (against the measured gaps in Chen and Kaltsoyannis, J. Phys. Chem. C 126, 11426, 2022; Lukens et al., Chemical Science, 2023; and Itoh et al., Journal of Luminescence, 2009).", "With spin–orbit coupling a gap in r²SCAN+U is usually too narrow, so it needn't be nearer the real one than the gap without.", "r²SCAN+U can choose the wrong magnetic order, or give one to a crystal that really has none."], "caution": "The crystal's structure or ground state is in some doubt; see the notes after the results.", "structure": {"cell": {"a": 8.664, "c": 22.364}, "sites": [["Tl", "3a", 0, 0, 0], ["Tl", "3a", 0, 0, 0.4885], ["In", "3a", 0, 0, 0.1964], ["U", "3a", 0, 0, 0.6888], ["I", "9b", 0.009, 0.3866, 0.4321], ["I", "9b", 0.0525, 0.6805, 0.268]], "relaxed_in": "r²SCAN+U (U = 1 eV on uranium)", "starting_structure": "a calculated one from the Alexandria database"}, "values": {"refractive_index_at_long_wavelengths": 2.12, "electronic_permittivity": 4.48, "refractive_index_at_589_nm": 2.25, "refractive_index_at_589_nm_by_polarisation": {"across c": 2.26, "along c": 2.23}, "birefringence_at_long_wavelengths": 0.028, "birefringence_at_589_nm": 0.031, "abbe_number": 9.5, "onset_of_direct_absorption_at_1_per_μm_eV": 2.82, "onset_above_band_gap_eV": 0.23, "onset_of_direct_absorption_at_10_per_μm_eV": 3.03, "direct_absorption_at_589_nm_per_μm": 0, "efficiency_of_an_ideal_solar_cell_0.5_μm_thick_by_direct_absorption_percent": 5.9}, "ground_state": {"method": "r²SCAN+U", "program": "dft", "energy_above_hull_meV_per_atom": 40, "magnetic_order": "ferromagnetic", "kind_of_order_is_decided_in_this_method": false}, "notes_on_the_results": {"notes": ["Every transition is moved up by 0.56 eV, which makes the least direct gap 2.80 eV, as in HSE06. The band gap in HSE06 is 2.59 eV, and without phonons nothing is absorbed between the two.", "The transition across r²SCAN+U's least direct gap, at the zone-boundary point k = (0.5, 0, 0.5), is weak: its Kane energy 2|p|²/m is 0.31 eV, as a mean over polarisations (0.13 across c and 0.68 along c). That is summed over the 2 transitions within about 0.03 eV of the lowest. The first transition at that point whose mean Kane energy is 1 eV or more lies 1.02 eV higher.", "The polarisations' onsets lie close together: their spread, from where one reaches 1 per μm to where all do, is 0.05 eV.", "Up to 10 eV, the mean ε₂, smoothed by 0.1 eV, has peaks of 1.3 at 3.1 eV, 9.0 at 5.4 eV and 3.4 at 9.1 eV.", "Sunlight (AM1.5G) offers 5.1 mA/cm² above the band gap of 2.59 eV, of which a film 500 nm thick on a mirror, with no reflection at its front, absorbs 2.8 by direct transitions. With only the radiative loss of a perfect absorber with that gap, a film's efficiency would be 5.9%.", "In a magnet one shift for all transitions is crude, and those within an ion's own shell, which colour many such crystals, are missing. With Tl and uranium, spin–orbit coupling could lower the edge by anything from almost nothing to about 1.2 eV, and no value from this spectrum is corrected for that. If p, d or f levels of Tl, uranium and I form a band edge, spin–orbit coupling mixes them, which can brighten a weak or forbidden transition, though not one that parity forbids. r²SCAN+U misplaces the f levels of uranium, so the transitions from or to them are unreliable.", "The remaining notes are on the crystal's structure and ground state.", "The magnetic order is undecided, since the lowest states are too close to rank with confidence. The spins lie 8.7 Å or more apart and hardly couple, so they would be paramagnetic at all but the lowest temperatures.", "The gap depends on the order: in r²SCAN+U and on the same k-points, another state, with opposed spins and no net moment, has a gap that is 0.17 eV wider."]}, "run_times": {"this_property": ["HSE06 single point with band energies, 2 runs (10 atoms, 16 k-points, bands at 2 k-points, spin-polarised): 6.4 to 11 min each on 16 vCPUs (Intel Xeon).", "PBEsol+U single point, 4 runs (10 atoms, 9 k-points, spin-polarised): 20 s to 5.1 min each on 4 vCPUs (Intel Xeon), summing to 12 min.", "PBEsol+U search for the lowest filling of the orbitals (10 atoms, 9 k-points, spin-polarised, light settings): 9.6 min on 4 vCPUs (Intel Xeon).", "r²SCAN+U single point with independent-particle optics, 2 runs (10 atoms, 128 k-points, spin-polarised): 55 s (1 k-point for the optics, 37 empty bands) and 16 min (91 empty bands, k·p interpolation between the k-points) on 16 vCPUs.", "Together these used 11 vCPU-hours."]}}